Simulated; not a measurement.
{"formula": "Rb4Sb2S5", "space_group": "Cm", "property": "orbital make-up of the electronic states", "method": {"name": "r²SCAN+rVV10, with Löwdin's projections of the states", "program": "our DFT code", "known_error": "In our tests on 61 crystals, our DFT code and VASP agreed within 0.05 eV on a centre and 1 point on a share nine times in ten, but another choice of orbitals often changes a share by 10 to 60% of itself, and typically moves a centre by 0.1 eV, or by 0.3 for an early metal's d and 0.7 for a metal's p."}, "notes": ["Our DFT code projects the states on free atoms' orbitals, made orthogonal by Löwdin's method, and our own script averages over energy, so counts and shares are approximate.", "A shell's centre is the mean energy of the middle 80% of its filled states, over all its element's atoms, and its marks are the means around their 10% and 90% points. Its count includes its share of the bonds, so a formally empty shell has one too.", "Energies are from the valence-band top, and states are counted down to −17 eV. A shell may have gaps between its marks, so its centre is a mean and needn't be a level. Weight in a distant band can pull a mark far out, and the centre too.", "The shares of the highest filled and the lowest empty state are means over any states that are degenerate with them. Those within 0.3 eV can differ, since a flatter band nearby can outweigh that state.", "The rest of the states lies in shells that aren't named, such as most elements' outer s, or in no orbital, as between the atoms. Most metals' empty p shells aren't projected on, so their neighbours' counts and shares take in part of that weight.", "These states are calculated without spin–orbit coupling, which would split Rb 4p and Sb 5p.", "The remaining notes are on the crystal's structure and ground state.", "The gap in r²SCAN+rVV10 is typically 20 to 30% too narrow, by our tests."], "values": {"filled_shells": {"Rb 4p": {"electrons_per_atom": 6.0, "centre_eV": -10.47, "lower_mark_eV": -10.8, "upper_mark_eV": -10.2}, "Sb 5s": {"electrons_per_atom": 1.7, "centre_eV": -8.49, "lower_mark_eV": -13.3, "upper_mark_eV": -2.4}, "Sb 5p": {"electrons_per_atom": 2.6, "centre_eV": null, "lower_mark_eV": null, "upper_mark_eV": -1.1}, "S 3p": {"electrons_per_atom": 4.9, "centre_eV": -1.55, "lower_mark_eV": -4.2, "upper_mark_eV": -0.4}}, "shares_within_0.3_eV_of_the_valence_band_top_percent": {"S 3p": 75, "Sb 5p": 13, "Sb 5s": 8, "the rest": 4}, "shares_within_0.3_eV_of_the_conduction_band_bottom_percent": {"Sb 5p": 42, "S 3p": 26, "Sb 5s": 5, "the rest": 26}, "shares_of_the_highest_filled_state_percent": {"S 3p": 71, "Sb 5p": 16, "Sb 5s": 10, "the rest": 3}, "shares_of_the_lowest_empty_state_percent": {"Sb 5p": 50, "S 3p": 23, "Sb 5s": 4, "the rest": 23}}, "structure": {"cell": {"a": 10.532, "b": 7.873, "c": 9.321, "beta": 106.07}, "sites": [["Rb", "2a", 0, 0, 0], ["Rb", "2a", 0.0899, 0, 0.5695], ["Rb", "2a", 0.3407, 0, 0.3554], ["Rb", "2a", 0.6614, 0, 0.6332], ["Sb", "2a", 0.4264, 0, 0.8785], ["Sb", "2a", 0.7122, 0, 0.2592], ["S", "2a", 0.6732, 0, 0.9842], ["S", "4b", 0.0782, 0.2651, 0.2904], ["S", "4b", 0.4069, 0.2281, 0.7034]], "relaxed_in": "r²SCAN+rVV10", "starting_structure": "a calculated one from the Alexandria database"}, "ground_state": {"method": "r²SCAN+rVV10", "program": "our DFT code", "energy_above_hull_meV_per_atom": 31, "magnetic_order": "none"}, "notes_on_the_results": {"notes": ["Part of Sb 5p lies far down, among the s bands, which pull its lower mark down to −11.5 eV, and can pull its centre too, which comes out at −3.69 eV, so neither is given as a value.", "The highest energy at which Rb 4p holds most of the states is −10.06 eV, and the next band begins 2.00 eV above that."]}, "run_times": {"this_property": ["Our DFT code, r²SCAN+rVV10 single point with density of states (11 atoms, 48 k-points, 567-point k-mesh for the density of states): 89 s on 16 vCPUs (Intel Xeon)."]}}